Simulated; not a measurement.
{"formula": "SrCa2Rh", "space_group": "Cmcm", "property": "Bader charges", "method": {"name": "r²SCAN, with Bader's analysis of the density", "program": "our DFT code", "known_error": "In our tests on over 100 crystals, our DFT code's and VASP's mean charges of an element differed by 0.01 e in the median, and by about 0.3 e at most, in perchlorates, where our DFT code's match a calculation with all the electrons."}, "notes": ["A Bader charge is not an oxidation state: in a salt it's usually smaller, and in an alloy it also counts how the atoms share the space.", "Our own script averages the atoms' charges, and gives any maximum of the density on a bond between two like atoms of a non-metal or metalloid to those atoms.", "Electrons between the atoms, as in an electride, count as an atom's unless the density has a maximum there."], "structure": {"cell": {"a": 4.187, "b": 12.84, "c": 9.555}, "sites": [["Sr", "4c", 0, 0.0776, 0.25], ["Ca", "8f", 0, 0.3441, 0.0709], ["Rh", "4c", 0, 0.753, 0.25]], "relaxed_in": "r²SCAN", "starting_structure": "a calculated one from the Alexandria database"}, "values": {"mean_charges_e": {"Sr": 1.05, "Ca": 0.91, "Rh": -2.86}, "mean_basin_volumes_Å3": {"Sr": 27.0, "Ca": 24.2, "Rh": 53.0}}, "ground_state": {"method": "r²SCAN", "program": "our DFT code", "energy_above_hull_meV_per_atom": 26, "magnetic_order": "none"}, "run_times": {"this_property": ["Our DFT code, r²SCAN single point with Bader charges (8 atoms, 400 k-points): 26 s on 4 vCPUs (AMD EPYC)."]}}